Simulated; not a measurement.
{"formula": "SrSi7P10", "space_group": "P1", "property": "relaxed structure and formation energy", "method": {"name": "r²SCAN", "program": "dft", "known_error": "On compounds other than oxides and halides in our tests, it missed measured formation enthalpies by 0.06 eV per atom and volumes by 1.6% on average. Its competing phases and elements may have used one too. Put on one zero, their energies agreed within 0.13 meV per atom in nine of ten, but about one magnetic run in fifty ended in another state."}, "notes": ["A learned potential took the relaxation's first steps, and DFT finished it. No distortion of lower symmetry was looked for, except any that an order of spins or orbitals brings, so the crystal may be unstable against one.", "The hull is built from a list of measured and predicted phases of these elements, in the same method. Most of those were relaxed by a learned potential and then loosely by DFT, which in a few left the potential's cell as it was.", "A label such as Si1 counts that element's sites, in the structure's order.", "The formation energy is relative to fcc Sr (ferromagnetic in r²SCAN, unlike the real metal; the moments lower that metal by about 8 meV per Sr atom), diamond Si and black P (measured enthalpies usually start from red P or else from white P, which lies higher).", "Our list of phases has no other structure of this formula, so none was compared."], "structure": {"cell": {"a": 6.185, "b": 8.095, "c": 8.193, "alpha": 106.77, "beta": 99.14, "gamma": 105.19}, "sites": [["Sr", "1a", -0.0001, 0.0031, 0.0009], ["Si", "1a", 0.0431, 0.8233, 0.4481], ["Si", "1a", 0.2342, 0.5837, 0.0865], ["Si", "1a", 0.4197, 0.2963, 0.7406], ["Si", "1a", 0.4875, 0.6384, 0.5226], ["Si", "1a", 0.5702, 0.0096, 0.363], ["Si", "1a", 0.6662, 0.3803, 0.1713], ["Si", "1a", 0.9501, 0.4617, 0.6196], ["P", "1a", 0.1027, 0.3513, 0.8182], ["P", "1a", 0.2136, 0.7252, 0.6468], ["P", "1a", 0.28, 0.092, 0.4569], ["P", "1a", 0.3508, 0.4269, 0.2509], ["P", "1a", 0.443, 0.8462, 0.081], ["P", "1a", 0.5452, 0.1608, 0.9139], ["P", "1a", 0.6722, 0.5546, 0.7285], ["P", "1a", 0.7579, 0.9046, 0.5586], ["P", "1a", 0.8392, 0.2518, 0.3473], ["P", "1a", 0.9161, 0.6389, 0.1644]], "relaxed_in": "r²SCAN", "before_relaxation": {"source": "a calculated one from the Open Quantum Materials Database", "space_group": "P1", "cell": {"a": 6.191, "b": 8.084, "c": 8.179, "alpha": 106.72, "beta": 99.08, "gamma": 105.25}, "sites": [["Sr", "1a", 0, 0, 0], ["Si", "1a", 0.0434, 0.8233, 0.4481], ["Si", "1a", 0.2349, 0.5829, 0.0865], ["Si", "1a", 0.4197, 0.296, 0.7403], ["Si", "1a", 0.4868, 0.6389, 0.5227], ["Si", "1a", 0.5704, 0.0094, 0.3625], ["Si", "1a", 0.666, 0.3805, 0.1711], ["Si", "1a", 0.9499, 0.4616, 0.6197], ["P", "1a", 0.0996, 0.3471, 0.8187], ["P", "1a", 0.2156, 0.7286, 0.6516], ["P", "1a", 0.2781, 0.0939, 0.4535], ["P", "1a", 0.3473, 0.423, 0.2511], ["P", "1a", 0.4442, 0.8466, 0.0776], ["P", "1a", 0.5433, 0.1565, 0.9135], ["P", "1a", 0.6738, 0.5576, 0.7319], ["P", "1a", 0.7593, 0.9074, 0.5615], ["P", "1a", 0.8436, 0.2512, 0.3456], ["P", "1a", 0.915, 0.6409, 0.1617]]}}, "values": {"formation_energy_eV_per_atom": -0.338, "energy_above_hull_meV_per_atom": 0, "cohesive_energy_eV_per_atom": 4.13, "band_gap_eV": 1.0, "gap_is_direct": false, "least_direct_gap_eV": 1.12, "density_g_per_cm3": 2.69, "volume_Å3_per_atom": 20.37, "magnetic_order": "none", "dimensions_of_bonding": 3, "is_polar": true, "nearest_neighbours_Å": {"Si–P": 2.19, "Sr–P": 3.36}, "neighbours": {"Sr": "12 P at 3.36 to 3.77 Å [SrP₁₂ cuboctahedron]", "Si1, Si2, Si3, Si4, Si5, Si6 and Si7": "4 P at 2.19 to 2.31 Å [SiP₄ tetrahedron, angles 98 to 126°]", "P1, P2, P3, P7, P9 and P10": "3 Si at 2.24 to 2.30 Å and 1 Sr at 3.43 to 3.77 Å", "P4": "3 Si (1 at 2.24, 1 at 2.25 and 1 at 2.26 Å) and 1 Sr at 3.36 Å", "P5 and P6": "2 Si at 2.19 to 2.20 Å (102° apart) and 2 Sr at 3.36 to 3.58 Å", "P8": "3 Si (1 at 2.26, 1 at 2.27 and 1 at 2.31 Å) and 1 Sr at 3.46 Å"}, "shortest_distances_of_other_pairs_Å": {"Si–Si": 3.4}, "lowest_mixture_of_other_formulas": [{"formula": "Sr3Si8P14", "space_group": "P2_1/c", "share_of_atoms": 0.463, "formation_energy_eV_per_atom": -0.517, "structure_is_by_analogy": true}, {"formula": "SiP", "space_group": "Cmc2_1", "share_of_atoms": 0.37, "formation_energy_eV_per_atom": -0.182, "structure_is_from": "the Materials Project"}, {"formula": "SiP2", "space_group": "Pbam", "share_of_atoms": 0.167, "formation_energy_eV_per_atom": -0.158, "structure_is_from": "the Materials Project"}], "energy_above_that_mixture_meV_per_atom": -5}, "notes_on_the_results": {"notes": ["Through its 12 P, Sr shares edges with 2 Sr and 11 Si, and corners with 10 Si. Through its 4 P, each Si shares edges with 1 to 2 Sr, and corners with 0 to 3 Sr and 7 to 8 Si (Si–P–Si 102 to 111°).", "The relaxed crystal is itself among the listed phases, one from OQMD.", "No moments survive from a start with parallel spins.", "The band gap is indirect, from the zone-boundary point k = (0.5, −0.5, 0.5) to the zone-boundary point k = (0, 0, 0.5). The least direct gap lies at the zone-boundary point k = (0.5, −0.5, 0.5). Here k is in the reciprocal axes of the conventional cell.", "At its size, the gap in r²SCAN is typically 20 to 40% too narrow, by our tests, and can be under half the real one."]}, "run_times": {"relaxation_and_ground_state": ["The learned potential PET-MAD, first guess at the structure, which DFT may not use (18 atoms): 12 s on 4 vCPUs (AMD EPYC).", "r²SCAN single point, 2 runs (18 atoms): 10 s (36 k-points, spin-polarised) and 16 s (120 k-points) on 16 vCPUs (AMD EPYC).", "r²SCAN relaxation (18 atoms, 36 k-points, 6 steps): 14 s on 16 vCPUs (AMD EPYC).", "r²SCAN single point with band energies, 3 runs (18 atoms, 36 k-points): from 8 s (bands at 15 k-points) to 25 s (bands at 145 k-points) on 16 vCPUs (AMD EPYC), summing to 48 s.", "Together these used 24 vCPU-minutes."]}}